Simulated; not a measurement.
{"material": "amorphous Sc₀.₆Mg₀.₄O₁.₃ on InGaSb₂", "family": "amorphous insulators on silicon, germanium and other cubic channels", "design": {"channel": "InGaSb2", "host": "Sc", "guest": "Mg", "share": 0.4, "nitrogen": 0}, "what": "one cell of amorphous Sc₀.₆Mg₀.₄O₁.₃", "formula": "Mg20Sc30O65", "method": "Quenched from the melt with the learned potential PET-MAD, which also gave the vibrations, and relaxed with its cell in r²SCAN (our DFT code). The gap with vibrations is from one snapshot, so its difference from the gap at rest is noisy. A gap is at Γ. It passes over one filled level for every 20 anions, and up to as many empty ones that are spread over fewer than ten atoms. The optical permittivity is from r²SCAN in VASP.", "check_against_measurements": {"summary": "This method failed its check, against internal photoemission from one group on 12 channels and photoemission from seven groups on silicon. Between channels, a change in the insulator's conduction edge over the channel's valence edge was 0.68 eV off (root mean square), where 0.5 was allowed and predicting no change gives 0.70. A change of insulator was 0.69 eV off for electrons, against 0.64, and 0.87 for holes, against 0.92. Without silica, both were about twice as far off as predicting no change. Against internal photoemission, the conduction edges of insulators other than silica lay 0.5 eV too low on silicon, on average, and 0.5 eV too high on germanium. Barriers for holes were 0.7 eV too high on average, and Al₂O₃'s and HfO₂'s on silicon 0.9 to 2.3 eV too high. Nine of the alloy channels weren't compared, SiGe among them. The channel's gap, which the barrier for electrons subtracts, is unchecked, as are the density, the permittivity and the bonds.", "properties": {}}, "caveats": ["By our own rule, a cell is partly crystallised if its cations' strongest Bragg peak is over half a perfect crystal's. Glassy ones have 0.15 to 0.4 of it, and some lie between.", "The hybrid's gaps of these glasses can miss those of real films by about 2 eV either way. Silica's is 9.9 eV against a measured 8.9 (Afanas'ev and Stesmans, 2000)."], "quench_ps": 13.8, "partly_crystallised": false, "density_g_cm3": 3.391, "optical_permittivity_zz": 3.727, "gap_ev": {"r2scan": 4.288, "hse06": 5.431, "dielectric_dependent_pbe0": 6.348, "dielectric_dependent_pbe0_with_vibrations": 5.967}, "cations": {"Mg": {"anions_around": 4.65, "median_bond_angstrom": 2.027}, "Sc": {"anions_around": 5.833, "median_bond_angstrom": 2.106}}, "largest_force_left_ev_angstrom": 0.049, "structure_from_learned_potential": {"lattice_angstrom": [[11.224, 0.0, 0.0], [0.0, 11.224, 0.0], [0.0, 0.0, 11.224]], "sites_fractional": [["O", 0.4846, 0.0305, 0.0888], ["O", 0.9263, 0.4964, 0.9485], ["Sc", 0.7407, 0.8889, 0.9589], ["O", 0.4294, 0.5582, 0.1733], ["Sc", 0.4711, 0.8613, 0.0277], ["Mg", 0.4133, 0.1187, 0.2278], ["Mg", 0.6194, 0.0503, 0.7748], ["Sc", 0.3535, 0.8718, 0.3582], ["O", 0.2531, 0.1723, 0.848], ["Sc", 0.953, 0.2925, 0.4291], ["O", 0.6029, 0.1491, 0.2555], ["Sc", 0.1339, 0.9714, 0.8064], ["Sc", 0.3317, 0.1768, 0.6854], ["O", 0.8645, 0.7659, 0.0309], ["Mg", 0.1636, 0.4134, 0.6001], ["Sc", 0.4512, 0.6091, 0.3437], ["Mg", 0.4621, 0.3869, 0.5955], ["O", 0.1582, 0.5167, 0.1526], ["O", 0.5768, 0.8973, 0.8766], ["Mg", 0.4391, 0.5737, 0.9348], ["O", 0.7448, 0.7237, 0.8262], ["Mg", 0.0406, 0.0563, 0.3715], ["O", 0.6456, 0.971, 0.4178], ["Mg", 0.609, 0.5247, 0.1426], ["O", 0.2151, 0.813, 0.7208], ["O", 0.9899, 0.9904, 0.5289], ["Mg", 0.3889, 0.3879, 0.1267], ["Sc", 0.7474, 0.287, 0.6045], ["O", 0.468, 0.5497, 0.519], ["O", 0.3195, 0.8288, 0.5281], ["O", 0.57, 0.2802, 0.4897], ["O", 0.2987, 0.3006, 0.5622], ["O", 0.7866, 0.89, 0.5967], ["Mg", 0.2861, 0.7565, 0.8703], ["O", 0.0915, 0.764, 0.1545], ["O", 0.3121, 0.4613, 0.9716], ["O", 0.6078, 0.5192, 0.9387], ["O", 0.5758, 0.3558, 0.1338], ["O", 0.0563, 0.7337, 0.5327], ["Sc", 0.5965, 0.1902, 0.0655], ["Sc", 0.8573, 0.708, 0.2071], ["Sc", 0.6452, 0.8079, 0.496], ["Sc", 0.1304, 0.4778, 0.9821], ["Sc", 0.1099, 0.223, 0.1761], ["O", 0.1391, 0.6511, 0.8996], ["O", 0.5162, 0.7754, 0.3593], ["O", 0.7967, 0.8462, 0.3038], ["O", 0.1524, 0.9126, 0.358], ["Sc", 0.6665, 0.5146, 0.4992], ["O", 0.0557, 0.4406, 0.4632], ["Sc", 0.156, 0.9369, 0.1621], ["Mg", 0.1032, 0.734, 0.3504], ["Sc", 0.3314, 0.0825, 0.9906], ["O", 0.5276, 0.8092, 0.6277], ["O", 0.7943, 0.3207, 0.7889], ["O", 0.6032, 0.5021, 0.3295], ["O", 0.4119, 0.2377, 0.0264], ["O", 0.3252, 0.8664, 0.1767], ["Sc", 0.6519, 0.9335, 0.2308], ["Mg", 0.5802, 0.7483, 0.7817], ["O", 0.3716, 0.7143, 0.0094], ["Sc", 0.1021, 0.6702, 0.7062], ["O", 0.0163, 0.0696, 0.1821], ["Sc", 0.5636, 0.3181, 0.309], ["O", 0.3846, 0.294, 0.2828], ["O", 0.279, 0.6819, 0.3324], ["O", 0.6347, 0.4315, 0.6592], ["O", 0.1218, 0.2088, 0.3649], ["Sc", 0.031, 0.7758, 0.973], ["O", 0.4426, 0.3245, 0.7582], ["O", 0.3415, 0.936, 0.8726], ["O", 0.748, 0.016, 0.1006], ["Sc", 0.5574, 0.0992, 0.4957], ["Mg", 0.8662, 0.4054, 0.0975], ["O", 0.9933, 0.8241, 0.786], ["O", 0.0995, 0.3003, 0.0143], ["Mg", 0.2878, 0.2177, 0.4098], ["O", 0.2481, 0.1022, 0.1488], ["O", 0.8086, 0.4083, 0.4752], ["O", 0.7959, 0.2493, 0.0583], ["Sc", 0.2701, 0.6678, 0.1515], ["Mg", 0.776, 0.6111, 0.9617], ["Mg", 0.9346, 0.5783, 0.4947], ["Sc", 0.8828, 0.0555, 0.6695], ["Mg", 0.8262, 0.9678, 0.4393], ["Mg", 0.8003, 0.1783, 0.8987], ["Mg", 0.0558, 0.4814, 0.2882], ["O", 0.7869, 0.0153, 0.8353], ["O", 0.0937, 0.3841, 0.7694], ["O", 0.129, 0.9262, 0.9796], ["Sc", 0.8502, 0.7545, 0.6884], ["Mg", 0.3406, 0.3181, 0.8927], ["O", 0.7787, 0.5604, 0.1352], ["O", 0.4725, 0.0677, 0.661], ["Sc", 0.9273, 0.4401, 0.7809], ["O", 0.6236, 0.8102, 0.1018], ["O", 0.9622, 0.3366, 0.2333], ["O", 0.6203, 0.1939, 0.887], ["O", 0.7565, 0.6623, 0.5296], ["O", 0.7029, 0.1165, 0.624], ["Mg", 0.0909, 0.2331, 0.855], ["Sc", 0.3706, 0.6661, 0.6134], ["O", 0.3929, 0.0589, 0.3947], ["O", 0.2302, 0.0294, 0.6497], ["O", 0.9386, 0.5857, 0.6804], ["Sc", 0.3793, 0.915, 0.6846], ["O", 0.9165, 0.2268, 0.5929], ["O", 0.9652, 0.6268, 0.3233], ["Sc", 0.8478, 0.1362, 0.1882], ["Sc", 0.1413, 0.8911, 0.547], ["Sc", 0.6126, 0.3712, 0.8278], ["O", 0.4233, 0.6689, 0.7854], ["O", 0.2306, 0.5672, 0.6412], ["O", 0.8691, 0.1254, 0.3643], ["O", 0.0077, 0.0966, 0.7985]]}, "structure_after_r2scan": {"lattice_angstrom": [[11.236, -0.005, -0.138], [-0.005, 11.199, -0.005], [-0.138, -0.005, 11.19]], "sites_fractional": [["O", 0.4814, 0.0201, 0.0978], ["O", 0.9287, 0.4979, 0.9469], ["Sc", 0.7398, 0.8913, 0.9571], ["O", 0.4278, 0.5596, 0.1746], ["Sc", 0.4722, 0.8591, 0.018], ["Mg", 0.4111, 0.1263, 0.2265], ["Mg", 0.6213, 0.0525, 0.772], ["Sc", 0.3514, 0.8756, 0.3549], ["O", 0.2563, 0.1685, 0.8514], ["Sc", 0.952, 0.2933, 0.4319], ["O", 0.6001, 0.1557, 0.2595], ["Sc", 0.1359, 0.9673, 0.8049], ["Sc", 0.3339, 0.1752, 0.6881], ["O", 0.8644, 0.7698, 0.0233], ["Mg", 0.1658, 0.4107, 0.6038], ["Sc", 0.4528, 0.6124, 0.3424], ["Mg", 0.463, 0.3879, 0.5982], ["O", 0.1585, 0.5159, 0.151], ["O", 0.5759, 0.8977, 0.8687], ["Mg", 0.439, 0.5698, 0.931], ["O", 0.7462, 0.7231, 0.8213], ["Mg", 0.039, 0.057, 0.373], ["O", 0.6464, 0.9716, 0.4137], ["Mg", 0.6128, 0.5279, 0.1428], ["O", 0.218, 0.8095, 0.7171], ["O", 0.9909, 0.9911, 0.5296], ["Mg", 0.3865, 0.39, 0.1301], ["Sc", 0.7472, 0.2885, 0.6065], ["O", 0.4685, 0.5509, 0.5181], ["O", 0.3209, 0.8324, 0.5257], ["O", 0.5706, 0.2844, 0.4906], ["O", 0.3005, 0.2993, 0.5652], ["O", 0.7872, 0.8921, 0.5952], ["Mg", 0.2869, 0.7513, 0.8677], ["O", 0.075, 0.7635, 0.1554], ["O", 0.3145, 0.4555, 0.9716], ["O", 0.6092, 0.5216, 0.938], ["O", 0.5723, 0.359, 0.1325], ["O", 0.0577, 0.733, 0.5322], ["Sc", 0.5945, 0.188, 0.07], ["Sc", 0.8713, 0.7129, 0.2015], ["Sc", 0.6439, 0.8103, 0.4963], ["Sc", 0.132, 0.4746, 0.9785], ["Sc", 0.1055, 0.2219, 0.1786], ["O", 0.1404, 0.6501, 0.8997], ["O", 0.5159, 0.7813, 0.3526], ["O", 0.8024, 0.8504, 0.2955], ["O", 0.1505, 0.912, 0.358], ["Sc", 0.6662, 0.5158, 0.5016], ["O", 0.0571, 0.439, 0.4659], ["Sc", 0.1463, 0.935, 0.1641], ["Mg", 0.1054, 0.731, 0.353], ["Sc", 0.3224, 0.0727, 0.9987], ["O", 0.5276, 0.8072, 0.6249], ["O", 0.7946, 0.3186, 0.7928], ["O", 0.6054, 0.5067, 0.3297], ["O", 0.4079, 0.227, 0.0409], ["O", 0.3121, 0.8605, 0.1736], ["Sc", 0.6484, 0.9275, 0.2271], ["Mg", 0.5816, 0.7442, 0.7784], ["O", 0.3741, 0.7103, 0.0085], ["Sc", 0.1032, 0.6676, 0.703], ["O", 0.0095, 0.0694, 0.184], ["Sc", 0.5618, 0.3243, 0.3097], ["O", 0.382, 0.2995, 0.2864], ["O", 0.2795, 0.681, 0.333], ["O", 0.6364, 0.4334, 0.6624], ["O", 0.121, 0.209, 0.3675], ["Sc", 0.0297, 0.7755, 0.9675], ["O", 0.4452, 0.3256, 0.7632], ["O", 0.3415, 0.932, 0.8753], ["O", 0.7372, 0.0227, 0.0982], ["Sc", 0.5594, 0.1019, 0.4905], ["Mg", 0.8687, 0.4095, 0.0976], ["O", 0.9966, 0.8244, 0.7827], ["O", 0.0967, 0.2974, 0.0153], ["Mg", 0.2879, 0.2189, 0.4107], ["O", 0.2417, 0.0994, 0.1552], ["O", 0.8094, 0.411, 0.4788], ["O", 0.7925, 0.2546, 0.0627], ["Sc", 0.2706, 0.6681, 0.1496], ["Mg", 0.7767, 0.6137, 0.9603], ["Mg", 0.9333, 0.5745, 0.4922], ["Sc", 0.8844, 0.0568, 0.6696], ["Mg", 0.8267, 0.967, 0.4367], ["Mg", 0.7963, 0.1795, 0.905], ["Mg", 0.0602, 0.4799, 0.2896], ["O", 0.7889, 0.0186, 0.8361], ["O", 0.0953, 0.3862, 0.7744], ["O", 0.1301, 0.927, 0.9799], ["Sc", 0.8504, 0.753, 0.6853], ["Mg", 0.3498, 0.3094, 0.9003], ["O", 0.7835, 0.5646, 0.1337], ["O", 0.4739, 0.0682, 0.658], ["Sc", 0.9276, 0.4387, 0.78], ["O", 0.6262, 0.8068, 0.0935], ["O", 0.9622, 0.3368, 0.2352], ["O", 0.6171, 0.1932, 0.8902], ["O", 0.7551, 0.6651, 0.5289], ["O", 0.7028, 0.1179, 0.622], ["Mg", 0.094, 0.2312, 0.8548], ["Sc", 0.3682, 0.6674, 0.6089], ["O", 0.393, 0.0616, 0.3927], ["O", 0.2335, 0.0278, 0.6513], ["O", 0.9389, 0.5841, 0.6787], ["Sc", 0.3838, 0.9144, 0.6862], ["O", 0.9168, 0.2304, 0.5981], ["O", 0.9685, 0.6236, 0.3243], ["Sc", 0.843, 0.1383, 0.1911], ["Sc", 0.1424, 0.8915, 0.5466], ["Sc", 0.6157, 0.372, 0.8305], ["O", 0.4239, 0.6683, 0.7827], ["O", 0.2317, 0.5655, 0.6407], ["O", 0.8681, 0.1283, 0.3674], ["O", 0.0137, 0.0934, 0.7951]]}, "run_times": ["r²SCAN and HSE06 on the channel's crystal in our DFT code (8 atoms): 296 s on 16 vCPUs (Intel Xeon).", "melt, quench and vibrations of the glass with PET-MAD, 6 runs (115 atoms): 2,374 to 2,617 s each on 4 vCPUs (AMD EPYC).", "r²SCAN relaxation of the glass in our DFT code, 6 runs (115 atoms): 91 to 563 s each on 16 vCPUs (AMD EPYC, Intel Xeon).", "levels of the glass in our DFT code, once with HSE06 and twice with dielectric-dependent PBE0, 6 runs (115 atoms): 310 to 725 s each on 16 vCPUs (AMD EPYC, Intel Xeon).", "melt and quench of the insulator on the channel with PET-MAD, 10 runs (284 atoms): 1,223 to 1,966 s each on 16 vCPUs (AMD EPYC).", "r²SCAN relaxation of the stack in our DFT code, 10 runs (284 atoms): 447 to 1,170 s each on 16 vCPUs (AMD EPYC, Intel Xeon)."]}